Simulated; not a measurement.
{"property": "binding energies and charge levels of a defect pair", "host": "4H-SiC", "formula": "SiC", "space_group": "P6_3mc", "defect": "a vacancy of C next to a vacancy of Si", "symbol": "v_C–v_Si", "method": "The defects' values and the gaps are calculated by DFT, and not measured. The main ones are the hybrid HSE06's, with r²SCAN's beside them where those were obtained. The program is the DFT code (and for some runs version 0.2.0), a plane-wave PAW code, at 420 eV, with one mean-value k-point in each supercell. In every functional the cell is held at r²SCAN's lattice, and the host's sites and the distances between them are r²SCAN's. At each charge r²SCAN relaxed many starts in the small cell (sites, bonds made or broken, spins and random moves), and the best of those in the main cell. HSE06 then relaxed the best few at the charges that might be stable, with further starts where a carrier might settle on one atom. In the main cell the lowest states' energies add r²SCAN's change from that k-point to a 2×2×2 mesh. Charged cells have Kumagai and Oba's correction (Phys. Rev. B 89, 195205), by our own code, with the static permittivity. Band edges are the perfect crystal's in the same functional, a hybrid's from a coarse mesh plus r²SCAN's change to a fine one, and they aren't shifted to the measured gap. As a check of the size, r²SCAN's lowest structures were relaxed again in the large cell. There is no spin–orbit coupling, dispersion term or vibrational energy. Each run's spin is collinear and fixed. Open shells with no net spin were tried only on dangling bonds in a covalent crystal, or where some moments had turned over by themselves. Holes on separate anions were mostly tried only with parallel spins, so their net spin is undecided.", "known_error": "Against 60 measured levels of pairs, most of them in Si and none a deep one in an oxide, this method's HSE06 missed by 0.09 eV on average and by at most 0.42, so close levels or spins may be in the wrong order, and 14 of the 60 came out metastable or at or beyond a band's edge. Against 18 measured binding energies HSE06 missed by 0.21 eV on average and by at most 0.74, nearly always binding too strongly. Other functionals' values weren't checked against measurements. Levels in wide-gap oxides and nitrides are probably less sure, since they move with the share of exact exchange. The large cell moved about 95% of r²SCAN's levels and bindings by 0.09 eV or less, though it tends to move a layered host's further. Searching 61 defects again, with three times the random moves, found a lower state in HSE06 for 5 of them, by 0.2 to 0.5 eV, and at 7 of 183 stable charges.", "definitions": "The two parts are nearest neighbours of their kinds of site, and an interstitial lies beside its partner or on an atom beside it. A binding energy is the separate parts' energy less the pair's, so it's positive where they attract. At a fixed charge the parts share it in the cheapest way that their counted states allow, which may leave a hole (h⁺) or an electron (e⁻) to the crystal. At a given Fermi level each has its own stable charge, and electrons come and go at that level. A neutral defect is the lowest of its neutral state and its charged ones with their carriers given to the crystal, at the band's edge or self-trapped. Each charge has the lowest sites, shape and spin that were found for it, so a level may join states on unlike sites. Levels are thermodynamic. Stable charges, structures and unlabelled values are HSE06's. A level at or just beyond an edge is of a localised state, and may lie inside the real gap, above all where HSE06's is too narrow. Another functional's values are for the same charges, from its own valence band, and may lie outside its own gap. They're left out where no such state was obtained in it, or its lowest isn't counted. A state isn't counted if a carrier has over 30% of its weight spread on the far half of the atoms, so shallow, hydrogen-like levels are missing, and such a donor or acceptor shows as charged across the gap. Nor is one in which the host breaks down at an extreme charge, by joining its anions with more holes than the parts bring or by further atoms leaving their sites, though most that have a milder charge's shape do count, as do most pairs with v_O at +2. Such states weren't searched in full. A state's energy is its cell's less the perfect cell's, with its electrons exchanged at the valence band's top and no reservoir for its atoms. Its nearest atoms are in Å from its middle. An atom's moment is the spin in its share of the cell, which can be a neighbour's dangling bond's. A small v is a vacancy.", "notes_with_values_in_HSE06_unless_they_name_another_method": ["Some of these results are doubtful; see the notes after them."], "band_gap_eV": {"HSE06": 3.14, "r2SCAN": 2.6}, "binding_energies": {"at_fixed_charge": [{"reaction": "v_C(+2) + v_Si(-1) → v_C–v_Si(+1)", "binding_eV": {"HSE06": 3.27, "r2SCAN": 3.15, "r2SCAN_in_the_large_cell": 3.13}}, {"reaction": "v_C(+1) + v_Si(-1) → v_C–v_Si(0)", "binding_eV": {"HSE06": 3.9, "r2SCAN": 3.73, "r2SCAN_in_the_large_cell": 3.71}}, {"reaction": "v_C(0) + v_Si(-1) → v_C–v_Si(-1)", "binding_eV": {"HSE06": 3.67, "r2SCAN": 3.57, "r2SCAN_in_the_large_cell": 3.51}}, {"reaction": "v_C(0) + v_Si(-2) → v_C–v_Si(-2)", "binding_eV": {"HSE06": 3.77, "r2SCAN": 3.62, "r2SCAN_in_the_large_cell": 3.54}}, {"reaction": "v_C(0) + v_Si(-3) → v_C–v_Si(-3)", "binding_eV": {"HSE06": 3.39, "r2SCAN": 3.31, "r2SCAN_in_the_large_cell": 3.28}}], "by_fermi_level_in_HSE06": [{"fermi_level": "the valence band's top", "reaction": "v_C(+2) + v_Si(0) + e⁻ → v_C–v_Si(+1)", "doubt": "Undecided, since in HSE06 it would move by -0.7 eV with the rearranged states that aren't counted.", "binding_eV": {"HSE06": 1.97}}, {"fermi_level": "mid-gap", "reaction": "v_C(+2) + v_Si(-1) + e⁻ → v_C–v_Si(0)", "binding_eV": {"HSE06": 3.81}}, {"fermi_level": "the conduction band's bottom", "reaction": "v_C(-2) + v_Si(-4) → v_C–v_Si(-3) + 3 e⁻", "binding_eV": {"HSE06": 2.54}}], "between_neutral_defects_in_HSE06": {"binding_eV": {"HSE06": 4.36}, "with_their_carriers_in_the_crystal": []}}, "stable_charges_in_HSE06": [1, 0, -1, -2, -3], "charge_transition_levels": [{"transition": "(+1/0)", "above_valence_band_eV": {"HSE06": 1.03, "r2SCAN": 0.63, "r2SCAN_in_the_large_cell": 0.64}, "below_conduction_band_in_HSE06_eV": 2.11}, {"transition": "(0/-1)", "above_valence_band_eV": {"HSE06": 1.98, "r2SCAN": 1.61, "r2SCAN_in_the_large_cell": 1.62}, "below_conduction_band_in_HSE06_eV": 1.16}, {"transition": "(-1/-2)", "above_valence_band_eV": {"HSE06": 2.33, "r2SCAN": 1.98, "r2SCAN_in_the_large_cell": 2.01}, "below_conduction_band_in_HSE06_eV": 0.81}, {"transition": "(-2/-3)", "above_valence_band_eV": {"HSE06": 3.06, "r2SCAN": 2.65, "r2SCAN_in_the_large_cell": 2.6}, "below_conduction_band_in_HSE06_eV": 0.08}], "parts_alone": {"v_C": {"stable_charges_in_HSE06": [2, 1, 0, -1, -2], "charge_transition_levels": [{"transition": "(+2/+1)", "above_valence_band_eV": {"HSE06": 1.66, "r2SCAN": 1.21, "r2SCAN_in_the_large_cell": 1.21}, "below_conduction_band_in_HSE06_eV": 1.48}, {"transition": "(+1/0)", "above_valence_band_eV": {"HSE06": 1.75, "r2SCAN": 1.45, "r2SCAN_in_the_large_cell": 1.42}, "below_conduction_band_in_HSE06_eV": 1.39}, {"transition": "(0/-1)", "above_valence_band_eV": {"HSE06": 2.72, "r2SCAN": 2.23, "r2SCAN_in_the_large_cell": 2.26}, "below_conduction_band_in_HSE06_eV": 0.42}, {"transition": "(-1/-2)", "above_valence_band_eV": {"HSE06": 2.74, "r2SCAN": 2.35, "r2SCAN_in_the_large_cell": 2.34}, "below_conduction_band_in_HSE06_eV": 0.4}]}, "v_Si": {"stable_charges_in_HSE06": [0, -1, -2, -3, -4], "charge_transition_levels": [{"transition": "(0/-1)", "above_valence_band_eV": {"HSE06": 1.3, "r2SCAN": 0.9, "r2SCAN_in_the_large_cell": 0.9}, "below_conduction_band_in_HSE06_eV": 1.84}, {"transition": "(-1/-2)", "above_valence_band_eV": {"HSE06": 2.42, "r2SCAN": 2.03, "r2SCAN_in_the_large_cell": 2.03}, "below_conduction_band_in_HSE06_eV": 0.72}, {"transition": "(-2/-3)", "above_valence_band_eV": {"HSE06": 2.69, "r2SCAN": 2.34, "r2SCAN_in_the_large_cell": 2.35}, "below_conduction_band_in_HSE06_eV": 0.45}, {"transition": "(-3/-4)", "above_valence_band_eV": {"HSE06": 3.11, "r2SCAN": 2.77, "r2SCAN_in_the_large_cell": 2.73}, "below_conduction_band_in_HSE06_eV": 0.03}], "levels_at_or_just_beyond_an_edge_in_HSE06": [{"transition": "(+1/0)", "above_valence_band_eV": {"HSE06": 0.0, "r2SCAN": -0.17}, "below_conduction_band_in_HSE06_eV": 3.14}]}}, "states": [{"method": "HSE06, with r²SCAN's change to the finer mesh in its energy", "charge": 4, "stable_for_fermi_levels_eV": null, "net_spin_μB": 0, "structure": "A 4-fold site of C is empty. A 4-fold site of Si is empty. The two empty sites are 1.89 Å apart.", "energy_eV": {"HSE06": 896.327}, "of_which_Kumagai_Oba_correction_eV": 1.661}, {"method": "HSE06, with r²SCAN's change to the finer mesh in its energy", "charge": 3, "stable_for_fermi_levels_eV": null, "net_spin_μB": 1, "structure": "A 4-fold site of C is empty. A 4-fold site of Si is empty. The two empty sites are 1.89 Å apart. Its largest moments, in μB, are 0.71 on C, 0.71 on C and -0.66 on C. With opposed moments it may be a broken-symmetry stand-in, in which case the true spin state and the gaps to other spins may differ.", "energy_eV": {"HSE06": 895.289}, "of_which_Kumagai_Oba_correction_eV": 0.808}, {"method": "HSE06, with r²SCAN's change to the finer mesh in its energy", "charge": 2, "stable_for_fermi_levels_eV": null, "net_spin_μB": 0, "structure": "A 4-fold site of C is empty. A 4-fold site of Si is empty. The two empty sites are 1.89 Å apart. Its largest moments, in μB, are 0.70 on C, 0.70 on C, -0.68 on C, -0.21 on Si, -0.21 on Si and -0.15 on Si. With opposed moments it may be a broken-symmetry stand-in, in which case the true spin state and the gaps to other spins may differ.", "energy_eV": {"HSE06": 895.144}, "of_which_Kumagai_Oba_correction_eV": 0.242}, {"method": "HSE06, with r²SCAN's change to the finer mesh in its energy", "charge": 1, "stable_for_fermi_levels_eV": [0.0, 1.03], "net_spin_μB": 1, "structure": "A 4-fold site of Si is empty. A 4-fold site of C is empty. The two empty sites are 1.90 Å apart. Its largest moments, in μB, are 0.71 on C, 0.70 on C and -0.66 on C. With opposed moments it may be a broken-symmetry stand-in, in which case the true spin state and the gaps to other spins may differ.", "energy_eV": {"HSE06": 894.927}, "of_which_Kumagai_Oba_correction_eV": -0.03, "nearest_atoms": ["Si 0.00 1.79 1.62", "Si -1.55 -0.90 1.62", "Si 1.56 -0.90 1.62", "C 0.00 1.94 -1.65", "C 1.70 -0.97 -1.65", "C -1.70 -0.97 -1.66"], "next_state_found": {"method": "HSE06", "higher_by_eV": {"HSE06": 0.21}, "net_spin_μB": 3, "structure": "A 4-fold site of Si is empty. A 4-fold site of C is empty. The two empty sites are 1.90 Å apart. Its largest moments, in μB, are 0.76 on C, 0.76 on C and 0.75 on C."}}, {"method": "HSE06, with r²SCAN's change to the finer mesh in its energy", "charge": 0, "stable_for_fermi_levels_eV": [1.03, 1.98], "net_spin_μB": 2, "structure": "A 4-fold site of C is empty. A 4-fold site of Si is empty. The two empty sites are 1.89 Å apart. Its largest moments, in μB, are 0.55 on C, 0.54 on C and 0.50 on C.", "energy_eV": {"HSE06": 895.955}, "of_which_Kumagai_Oba_correction_eV": 0, "nearest_atoms": ["Si -0.80 2.23 0.31", "Si -2.34 -0.42 0.30", "Si -0.80 0.46 -2.24", "C 0.78 -2.34 -0.35", "C 2.43 0.49 -0.35", "C 0.78 -0.45 2.35"], "next_state_found": {"method": "HSE06", "higher_by_eV": {"HSE06": 0.1}, "net_spin_μB": 0, "structure": "A 4-fold site of Si is empty. A 4-fold site of C is empty. The two empty sites are 1.90 Å apart. Its largest moments, in μB, are 0.68 on C and -0.65 on C. With opposed moments it may be a broken-symmetry stand-in, in which case the true spin state and the gaps to other spins may differ."}}, {"method": "HSE06, with r²SCAN's change to the finer mesh in its energy", "charge": -1, "stable_for_fermi_levels_eV": [1.98, 2.33], "net_spin_μB": 1, "structure": "A 4-fold site of Si is empty. A 4-fold site of C is empty. The two empty sites are 1.89 Å apart. Its largest moments, in μB, are 0.64 on C and 0.10 on C.", "energy_eV": {"HSE06": 897.939}, "of_which_Kumagai_Oba_correction_eV": 0.353, "nearest_atoms": ["Si 0.00 1.78 1.60", "Si -1.55 -0.88 1.60", "Si 1.55 -0.88 1.60", "C -1.65 0.93 -1.61", "C 1.66 0.93 -1.61", "C 0.00 -1.95 -1.65"], "next_state_found": {"method": "HSE06", "higher_by_eV": {"HSE06": 0.09}, "net_spin_μB": 1, "structure": "A 4-fold site of Si is empty. A 4-fold site of C is empty. The two empty sites are 1.90 Å apart. Its largest moments, in μB, are 0.66 on C."}}, {"method": "HSE06, with r²SCAN's change to the finer mesh in its energy", "charge": -2, "stable_for_fermi_levels_eV": [2.33, 3.06], "net_spin_μB": 0, "structure": "A 4-fold site of Si is empty. A 4-fold site of C is empty. The two empty sites are 1.88 Å apart.", "energy_eV": {"HSE06": 900.266}, "of_which_Kumagai_Oba_correction_eV": 1.025, "nearest_atoms": ["Si -1.53 -1.77 0.29", "Si 1.54 -1.78 0.31", "Si -0.01 -0.89 -2.20", "C 0.00 0.89 2.35", "C -1.68 1.85 -0.37", "C 1.69 1.85 -0.38"], "next_state_found": {"method": "HSE06, with r²SCAN's change to the finer mesh in its energy", "higher_by_eV": {"HSE06": 0.03}, "net_spin_μB": 0, "structure": "A 4-fold site of Si is empty. A 4-fold site of C is empty. The two empty sites are 1.89 Å apart."}}, {"method": "HSE06, with r²SCAN's change to the finer mesh in its energy", "charge": -3, "stable_for_fermi_levels_eV": [3.06, 3.14], "net_spin_μB": 1, "structure": "A 4-fold site of Si is empty. A 4-fold site of C is empty. The two empty sites are 1.88 Å apart. Its largest moments, in μB, are 0.39 on Si, 0.10 on Si and 0.10 on Si.", "energy_eV": {"HSE06": 903.326}, "of_which_Kumagai_Oba_correction_eV": 2.01, "nearest_atoms": ["Si 1.36 -1.76 0.34", "Si -1.36 -1.77 0.34", "Si 0.00 -0.87 -2.25", "C 0.00 0.88 2.37", "C -1.67 1.86 -0.38", "C 1.68 1.86 -0.38"], "next_state_found": {"method": "HSE06, with r²SCAN's change to the finer mesh in its energy", "higher_by_eV": {"HSE06": 0.13}, "net_spin_μB": 1, "structure": "A 4-fold site of Si is empty. A 4-fold site of C is empty. The two empty sites are 1.89 Å apart. Its largest moments, in μB, are 0.38 on Si, 0.11 on Si and 0.10 on Si."}}, {"method": "HSE06, with r²SCAN's change to the finer mesh in its energy", "charge": -4, "stable_for_fermi_levels_eV": null, "net_spin_μB": 0, "structure": "A 4-fold site of Si is empty. A 4-fold site of C is empty. The two empty sites are 1.88 Å apart. Of the host's other atoms, these have drawn together: Si–Si from 3.08 to 2.53 Å.", "energy_eV": {"HSE06": 906.918}, "of_which_Kumagai_Oba_correction_eV": 3.314}], "search": {"charges_tried": [-4, -3, -2, -1, 0, 1, 2, 3, 4], "r2SCAN_relaxations_in_the_small_cell": 475, "r2SCAN_relaxations_in_the_main_cell": 81, "HSE06_relaxations": 39}, "host_crystal": {"lattice": "relaxed in r²SCAN", "primitive_cell_Å": ["3.0775 0.0000 0.0000", "-1.5388 2.6652 0.0000", "0.0000 0.0000 10.0765"], "atoms_Å": ["Si 0.0000 0.0000 10.0762", "Si 0.0000 0.0000 5.0380", "Si 0.0000 1.7768 2.5194", "Si 1.5388 0.8884 7.5577", "C 0.0000 0.0000 1.8885", "C 0.0000 0.0000 6.9268", "C 0.0000 1.7768 4.4143", "C 1.5388 0.8884 9.4526"], "static_permittivity_in_r2SCAN_xx_yy_zz": [9.7, 9.7, 10.4], "supercells": {"small": {"atoms": 96, "nearest_image_Å": 10.7}, "main": {"atoms": 160, "nearest_image_Å": 12.3, "matrix": [[0, 4, 0], [2, -1, -1], [-5, -2, 0]], "k_point": [0.188, 0.145, 0.25]}, "large": {"atoms": 320, "nearest_image_Å": 15.9}}}, "notes_on_the_results": {"notes_with_values_in_HSE06_unless_they_name_another_method": ["v_C–v_Si(+1) has another spin within 0.1 eV, so its spin is undecided.", "v_C–v_Si(0) has another spin within 0.1 eV, so its spin is undecided.", "v_Si(+1) is metastable: in r²SCAN the same atoms are 1.97 eV lower as another defect, which isn't counted and wasn't itself searched. There: One C lies 0.46 Å from a 4-fold site of Si, with 3 C at 1.57 to 1.58 Å. A 4-fold site of C is empty, 2.35 Å from the C. Its largest moments, in μB, are 0.59 on C.", "v_Si(0) has another spin within 0.1 eV, so its spin is undecided.", "v_Si(-4) has a charge correction of 3.2 eV, so its energy is less sure.", "In r²SCAN, at some Fermi levels, the atoms of v_Si are lower as another defect of charge +2, which isn't counted. There: One C lies 0.48 Å from a 4-fold site of Si, with 3 C at 1.53 to 1.54 Å. A 4-fold site of C is empty, 2.36 Å from the C.", "v_Si(+3) has a state in which atoms of the host have joined or left their sites to take the further holes, which isn't counted. It would lie under the less positive charges for a Fermi level below 0.23 eV."]}, "run_times": ["search of many r²SCAN relaxations, four at a time, in the small cell, 15 runs (94 to 95 atoms): 480 to 1,639 s each on 16 vCPUs (AMD EPYC).", "r²SCAN relaxation, in the main cell, 86 runs: 25 to 211 s each on 8 vCPUs (AMD EPYC).", "HSE06 band edges, in the primitive cell (8 atoms): 8 s on 32 vCPUs (AMD EPYC).", "r²SCAN band edges, in the primitive cell, 2 runs (8 atoms): 6 to 10 s each on 32 vCPUs (AMD EPYC).", "HSE06 relaxation, in the main cell, 40 runs: 5 to 69 s each on one H100.", "r²SCAN single point, in the main cell on 2×2×2 k-points, 57 runs: 32 to 106 s each on 16 vCPUs (AMD EPYC).", "r²SCAN single point, in the main cell, 25 runs: 19 to 65 s each on 8 vCPUs (AMD EPYC).", "r²SCAN relaxation, in the large cell: 31 s on 32 vCPUs (AMD EPYC).", "r²SCAN relaxation, in the large cell, 5 runs: 4 to 6 s each on one H100."]}